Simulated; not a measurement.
{"formula": "K7Fe5S10", "space_group": "C2/c", "property": "a calculation that gave no result", "of": {"calculation": "the phonons' Boltzmann equation", "settings": {"functional": "r2SCAN", "temperature": 300, "grain": 100}}, "method": {"name": "the phonons' Boltzmann equation, for the crystal as relaxed in r²SCAN+rVV10", "program": "dft"}, "notes": ["The remaining notes are on the crystal's structure and ground state.", "r²SCAN's large moments can open a gap in a chalcogenide or pnictide of Fe, Co or Ni that is really a metal, as FeSe is, though a real gap may also be over twice as wide.", "r²SCAN+rVV10 can choose the wrong magnetic order, or give one to a crystal that really has none."], "caution": "Some of these results are doubtful; see the notes after them.", "structure": {"cell": {"a": 27.562, "b": 11.42, "c": 7.148, "beta": 102.36}, "sites": [["K", "4e", 0, 0.1076, 0.25], ["K", "8f", 0.0765, 0.3969, 0.4346], ["K", "8f", 0.1462, 0.0241, 0.5045], ["K", "8f", 0.2204, 0.3884, 0.543], ["Fe", "4e", 0, 0.7622, 0.25], ["Fe", "8f", 0.0994, 0.2722, 0.9388], ["Fe", "8f", 0.2019, 0.2795, 0.0134], ["S", "8f", 0.031, 0.3483, 0.0116], ["S", "8f", 0.0671, 0.131, 0.7111], ["S", "8f", 0.1482, 0.4044, 0.8296], ["S", "8f", 0.1534, 0.2139, 0.2122], ["S", "8f", 0.227, 0.1346, 0.8257]], "relaxed_in": "r²SCAN+rVV10", "starting_structure": "a calculated one from the Materials Project"}, "ground_state": {"method": "r²SCAN+rVV10", "program": "dft", "energy_above_hull_meV_per_atom": 4, "magnetic_order": "antiferromagnetic"}, "notes_on_the_results": {"notes": ["The conductivity isn't settled, since the fitted force constants miss the harmonic forces by 60.6%, where the limit is 15%. That is a failure of the fit, which in a magnet or a metal can come of the electrons changing their state as the atoms move.", "The remaining notes are on the crystal's structure and ground state.", "In its magnetic order, a distortion shifts atoms by up to 0.08 Å, which is averaged out in the structure that is given."]}, "run_times": {"this_calculation": ["Drawing of randomly displaced supercells: 4 s on 4 vCPUs (AMD EPYC).", "r²SCAN+rVV10 single point, 74 runs (spin-polarised): from 66 s (220 atoms, 1 k-point) to 7.9 min (220 atoms, 4 k-points) on 16 vCPUs (Intel Xeon), summing to 3.8 h.", "PBEsol+U single point, 2 runs (44 atoms, spin-polarised): 32 s (12 k-points) and 93 s (40 k-points) on 16 vCPUs (Intel Xeon).", "PBEsol+U relaxation (44 atoms, 12 k-points, spin-polarised, 6 steps): 1.9 min on 16 vCPUs (Intel Xeon).", "PBEsol+U single point with band energies, 2 runs (44 atoms, 40 k-points, spin-polarised): 2.6 min (bands at 7 k-points) and 5.9 min (bands at 46 k-points) on 16 vCPUs (Intel Xeon).", "PBEsol+U DFPT permittivity and Born charges with their ground state (44 atoms, 24 k-points, further k-points of its own for the field's response, spin-polarised): 18 min on 16 vCPUs (Intel Xeon).", "phono3py, harmonic phonons, after a fit of force constants to given forces (44 atoms, 90 q-points): 12 min on 16 vCPUs (Intel Xeon).", "Together these used 73 vCPU-hours."]}}